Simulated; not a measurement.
{"formula": "SrAlP", "space_group": "Pnma", "property": "electric field gradients and quadrupole couplings", "method": {"name": "r²SCAN", "program": "dft", "known_error": "In our tests on 74 crystals, 83 quadrupole couplings of various elements lay typically 10% from the measured ones, and within 25% four times in five, though small ones can be far off."}, "notes": ["The gradients are for atoms at rest. Vzz is the tensor's principal value of largest size. A coupling is the size of eQVzz/h, for the isotope's tabulated quadrupole moment Q (Stone, IAEA, INDC(NDS)-0833, 2021)."], "caution": "Some of these results are doubtful; see the notes after them.", "structure": {"cell": {"a": 7.212, "b": 4.684, "c": 8.748}, "sites": [["Sr", "4c", 0.1286, 0.25, 0.1616], ["Al", "4c", 0.4895, 0.25, 0.9185], ["P", "4c", 0.1654, 0.25, 0.8174]], "relaxed_in": "r²SCAN", "starting_structure": "a calculated one from the Alexandria database"}, "values": {"sites": {"Sr": {"Vzz_1e21_V_per_m2": 2.9, "asymmetry": 0.42, "isotope": "87Sr", "quadrupole_coupling_size_MHz": 21.4, "highest_NQR_line_MHz": 3.52}, "Al": {"Vzz_1e21_V_per_m2": 2.37, "asymmetry": 0.19, "Vzz_axis": "at 65° to its shortest bond (to P)", "isotope": "27Al", "quadrupole_coupling_size_MHz": 8.4, "highest_NQR_line_MHz": 2.5}, "P": {"Vzz_1e21_V_per_m2": 5.38, "asymmetry": 0.11}}}, "ground_state": {"method": "r²SCAN", "program": "dft", "energy_above_hull_meV_per_atom": 57, "magnetic_order": "none"}, "notes_on_the_results": {"notes": ["By Löwdin's projections, Al's p orbital along the axis of Vzz holds 0.54 electrons, and the two across it 0.75 each on average. These counts move charge from anions to cations, so they compare only between sites with like neighbours, and to about 0.03 electron. In our tests such counts followed large changes of a gradient, but not always those of about 10%.", "At Sr and P, a coarser mesh of k-points may change the gradient by up to a quarter, or by 0.04 × 10²¹ V/m² where it is small.", "The remaining notes are on the crystal's structure and ground state.", "The ground state's bands, in r²SCAN, touch or overlap only slightly, and that functional can close a real gap."]}, "run_times": {"this_property": ["r²SCAN single point with electric field gradients, 2 runs (12 atoms): 7 s (320 k-points) and 9 s (660 k-points) on 16 vCPUs (AMD EPYC).", "r²SCAN single point (12 atoms, 320 k-points): 8 s on 16 vCPUs (AMD EPYC).", "Together these used 6.4 vCPU-minutes."]}}